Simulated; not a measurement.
{"formula": "NbSBr", "space_group": "F-43m", "property": "refractive index and optical absorption", "method": {"name": "r²SCAN by independent particles, moved to HSE06's gap, without excitons, local fields, phonons or spin–orbit coupling", "program": "dft", "known_error": "We have no test on magnets, and in our tests on 54 other crystals with direct gaps over 1.2 eV, it missed the refractive index measured below the gap by 3% on average."}, "notes": ["In a magnet one shift for all transitions is crude, and those within an ion's own shell, which colour many such crystals, are missing. Its magnetic order, with its orbitals, has less symmetry than the given structure, and so adds to any difference between polarisations. Domains, or warmth, would average that part out.", "The onsets share the error of HSE06's gap. In our one test on a magnet of a 4d or 5d metal HSE06's gap was about 2 eV wider than the measured one, and in 44 magnetic insulators of 3d metals it missed by 0.7 eV on average.", "Coordinates of k are in the reciprocal axes of the conventional cell.", "The remaining notes are on the crystal's structure and ground state.", "r²SCAN can choose the wrong magnetic order, or give one to a crystal that really has none."], "caution": "Some of these results are doubtful; see the notes after them.", "structure": {"cell": {"a": 10.337}, "sites": [["Nb", "16e", 0.1005, 0.1005, 0.1005], ["S", "16e", 0.8711, 0.8711, 0.8711], ["Br", "16e", 0.3717, 0.3717, 0.3717]], "relaxed_in": "r²SCAN", "starting_structure": "a calculated one from the Materials Project"}, "values": {"refractive_index_at_long_wavelengths": 2.88, "electronic_permittivity": 8.29, "refractive_index_at_589_nm": 3.15, "abbe_number": null, "onset_of_direct_absorption_at_1_per_μm_eV": 1.38, "onset_above_band_gap_eV": 0.3, "onset_of_direct_absorption_at_10_per_μm_eV": 1.99, "direct_absorption_at_589_nm_per_μm": 19, "efficiency_of_an_ideal_solar_cell_0.5_μm_thick_by_direct_absorption_percent": 23.7}, "ground_state": {"method": "r²SCAN", "program": "dft", "energy_above_hull_meV_per_atom": 14, "magnetic_order": "ferromagnetic", "kind_of_order_is_decided_in_this_method": false}, "notes_on_the_results": {"notes": ["Every transition is moved up by 0.54 eV, which makes the least direct gap 1.38 eV, as in HSE06. The band gap in HSE06 is 1.08 eV, and without a phonon or the flip of a spin nothing is absorbed between the two.", "The transition across r²SCAN's least direct gap, at a point near k = (0.8, 0.49, 0.12), is weak: its Kane energy 2|p|²/m is 0.03 eV, as a mean over polarisations. The first transition at that point whose mean Kane energy is 1 eV or more lies 2.35 eV higher.", "The polarisations' onsets lie close together: their spread, from where one reaches 1 per μm to where all do, is 0.08 eV.", "Up to 8 eV, the mean ε₂, smoothed by 0.1 eV, has 6 peaks, of which the lowest in energy and the most prominent are 5.2 at 2.1 eV, 8.2 at 3.7 eV, 8.5 at 4.5 eV and 9.8 at 6.8 eV.", "Light of 589 nm lies above the direct gap, so the index there is the real part of a complex one, which we haven't tested and which can change fast with the wavelength. The mean index rises by 0.0092 from 656 to 486 nm, for an Abbe number of 234.6, which doesn't count, since the crystal absorbs at or near those wavelengths.", "Sunlight (AM1.5G) offers 44.6 mA/cm² above the band gap of 1.08 eV, of which a film 500 nm thick on a mirror, with no reflection at its front, absorbs 33.1 by direct transitions. With only the radiative loss of a perfect absorber with that gap, a film's efficiency would be 23.7%.", "The order of its spins splits polarisations that the given structure makes alike, so the spread of the onsets is unsure, and the birefringence may owe something to that order.", "The remaining notes are on the crystal's structure and ground state.", "The magnetic order is undecided, since the lowest states are too close to rank with confidence.", "A distortion to a lower symmetry strains the crystal by up to 2.2% and shifts atoms by up to 0.10 Å, which is averaged out in the structure that is given.", "Without a U, the gap in r²SCAN of a compound with moments on an open d shell can be several times too narrow."]}, "run_times": {"this_property": ["HSE06 single point with band energies (12 atoms, 3×3×3 k-mesh, bands at 4 k-points, spin-polarised): 35 s on 16 vCPUs (Intel Xeon).", "r²SCAN single point with independent-particle optics (12 atoms, 5×5×5 k-mesh, 125 bands, k·p interpolation between the k-points, spin-polarised): 96 s on 4 vCPUs (Intel Xeon).", "r²SCAN single point with independent-particle optics (12 atoms, 5×5×5 k-mesh, 1 k-point for the optics, 38 empty bands, spin-polarised): 72 s on 4 vCPUs (Intel Xeon).", "Together these used 21 vCPU-minutes."]}}